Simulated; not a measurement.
{"formula": "Pd2InSe3", "space_group": "P-3m1", "property": "Bader charges", "method": {"name": "r²SCAN, with Bader's analysis of the density", "program": "our DFT code", "known_error": "In our tests on over 100 crystals, our DFT code's and VASP's mean charges of an element differed by 0.01 e in the median, and by about 0.3 e at most, in perchlorates, where our DFT code's match a calculation with all the electrons."}, "notes": ["Sites are numbered by element in the order of the structure's list, and are given only where an element's atoms differ by 0.05 e or more.", "A Bader charge is not an oxidation state: in a salt it's usually smaller, and in an alloy it also counts how the atoms share the space.", "Our own script averages the atoms' charges, and gives any maximum of the density on a bond between two like atoms of a non-metal or metalloid to those atoms.", "Electrons between the atoms, as in an electride, count as an atom's unless the density has a maximum there."], "values": {"mean_charges_e": {"Pd": 0.09, "In": 0.81, "Se": -0.33}, "charges_of_unlike_sites_e": {"Pd1": 0.29, "Pd2": 0.03}, "mean_basin_volumes_Å3": {"Pd": 17.6, "In": 20.9, "Se": 23.7}}, "structure": {"cell": {"a": 7.504, "c": 5.211}, "sites": [["Pd", "1a", 0, 0, 0], ["Pd", "3e", 0.5, 0, 0], ["In", "2d", "1/3", "2/3", 0.3579], ["Se", "6i", 0.1723, 0.8277, 0.7534]], "relaxed_in": "r²SCAN", "starting_structure": "a calculated one, made by putting other elements into a structure from the Materials Project or the Crystallography Open Database and relaxing it with the learned potential PET-OMat"}, "ground_state": {"method": "r²SCAN", "program": "our DFT code", "energy_above_hull_meV_per_atom": 54, "magnetic_order": "none"}, "run_times": {"this_property": ["Our DFT code, r²SCAN single point with Bader charges (12 atoms, 480 k-points): 10 s on 16 vCPUs (AMD EPYC)."]}}